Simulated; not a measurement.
{"formula": "Mn6Ni16As7", "space_group": "Fm-3m", "property": "electric field gradients and quadrupole couplings", "method": {"name": "r²SCAN", "program": "our DFT code", "known_error": "In our tests on 74 crystals, none a known magnet or with a U, 83 quadrupole couplings lay typically 10% from the measured ones, but small ones can be far off, and in four salts with nearly degenerate d orbitals Fe's Mössbauer splittings were mostly 1.6 to 3 times too large."}, "notes": ["The gradients are for atoms at rest. Vzz is the tensor's principal value of largest size. A coupling is the size of eQVzz/h, for the isotope's tabulated quadrupole moment Q (Stone, IAEA, INDC(NDS)-0833, 2021). A site's number counts its element's sites in the structure's order.", "The gradients are those of the magnetic state, whose order, uneven filling of the orbitals or slight distortion can give a site a gradient or an asymmetry that the structure's symmetry forbids. Where it makes a site's atoms differ, the largest is given. An NQR line leaves out the hyperfine field of that order, which would split it.", "The remaining notes are on the crystal's structure and ground state.", "r²SCAN can give a metal moments that are too large, or that the real one lacks, and can choose the wrong order."], "caution": "Some of these results are doubtful; see the notes after them.", "structure": {"cell": {"a": 11.264}, "sites": [["Mn", "24e", 0.3138, 0, 0], ["Ni", "32f", 0.1178, 0.1178, 0.1178], ["Ni", "32f", 0.3343, 0.3343, 0.3343], ["As", "4a", 0, 0, 0], ["As", "24d", 0, 0.25, 0.25]], "relaxed_in": "r²SCAN", "starting_structure": "a measured one from the Crystallography Open Database"}, "values": {"sites": {"Mn": {"Vzz_1e21_V_per_m2": 1.22, "asymmetry": 0.0, "isotope": "55Mn", "quadrupole_coupling_size_MHz": 9.71, "highest_NQR_line_MHz": 2.91}, "Ni1": {"Vzz_1e21_V_per_m2": -0.72, "asymmetry": 0.0, "isotope": "61Ni", "quadrupole_coupling_size_MHz": 2.81, "highest_NQR_line_MHz": 1.4}, "Ni2": {"Vzz_1e21_V_per_m2": -3.09, "asymmetry": 0.0, "isotope": "61Ni", "quadrupole_coupling_size_MHz": 12.1, "highest_NQR_line_MHz": 6.06}, "As1": {"Vzz_1e21_V_per_m2": 0.0}, "As2": {"Vzz_1e21_V_per_m2": -8.99, "asymmetry": 0.07, "Vzz_axis": "along ⟨100⟩", "isotope": "75As", "quadrupole_coupling_size_MHz": 67.6, "highest_NQR_line_MHz": 33.8}}}, "ground_state": {"method": "r²SCAN", "program": "our DFT code", "energy_above_hull_meV_per_atom": 4, "magnetic_order": "ferromagnetic", "kind_of_order_is_decided_in_this_method": false}, "notes_on_the_results": {"notes": ["By Löwdin's projections, As2's p orbital along the axis of Vzz holds 1.34 electrons, and the two across it 1.32 each on average. These counts move charge from anions to cations, so they compare only between sites with like neighbours, and to about 0.03 electron. In our tests an imbalance of under 0.2 electron followed the gradient poorly.", "The gradient at Ni1 and Ni2 is less sure than the known error says. In our repeats of gradients over 0.3 × 10²¹ V/m² that passed our other checks, our DFT code's and VASP's sizes differed by over a quarter at 17 of 48 sites of Ni and 12 of 44 of Ir, against 4% of all others.", "At Mn, Ni1 and Ni2, a coarser mesh of k-points may change the gradient by up to a quarter, or by 0.04 × 10²¹ V/m² where it is small.", "The remaining notes are on the crystal's structure and ground state.", "The magnetic order is undecided, since the lowest states are too close to rank with confidence."]}, "run_times": {"this_property": ["Our DFT code, r²SCAN single point with electric field gradients, 2 runs (29 atoms, spin-polarised): 64 s (7×7×7 k-mesh) and 67 s (6×6×6 k-mesh) on 16 vCPUs (AMD EPYC).", "Our DFT code, r²SCAN single point (29 atoms, 8×8×8 k-mesh, spin-polarised): 1.9 min on 16 vCPUs (AMD EPYC).", "Together these used 65 vCPU-minutes."]}}